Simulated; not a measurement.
{"formula": "Hf2ON2", "space_group": "P1", "property": "band gap under pressure", "method": {"name": "r²SCAN, from cells of slightly less and more volume with the shape and atoms relaxed, at 0 K", "program": "dft", "known_error": "In our tests of r²SCAN on nine mostly stiff crystals without moments, the gap's dE/d ln V was on average 1.0 eV from the measured one and its dE/dP 7 meV per GPa, though a soft crystal's error per GPa can be many times that."}, "notes": ["The slopes leave out spin–orbit coupling, which can change them.", "The remaining notes are on the crystal's structure and ground state.", "The gap in r²SCAN is typically 20 to 30% too narrow, by our tests."], "caution": "Some of these results are doubtful; see the notes after them.", "values": {"gap_slope_with_pressure_meV_per_GPa": -5.5, "gap_slope_with_log_volume_eV": 1.24, "least_direct_gap_slope_with_log_volume_eV": 0.71, "hydrostatic_bulk_modulus_GPa": 226}, "structure": {"cell": {"a": 8.7, "b": 8.702, "c": 8.703, "alpha": 109.52, "beta": 109.36, "gamma": 109.45}, "sites": [["Hf", "1a", 0, 0, 0], ["Hf", "1a", 0.0058, 0.5064, 0.5041], ["Hf", "1a", 0.0449, 0.2821, 0.8274], ["Hf", "1a", 0.2334, 0.2582, 0.548], ["Hf", "1a", 0.2487, 0.0335, 0.7781], ["Hf", "1a", 0.2544, 0.5417, 0.3023], ["Hf", "1a", 0.2888, 0.8242, 0.0372], ["Hf", "1a", 0.4664, 0.7825, 0.75], ["Hf", "1a", 0.5027, 0.0713, 0.5673], ["Hf", "1a", 0.5104, 0.5772, 0.0725], ["Hf", "1a", 0.548, 0.2901, 0.3308], ["Hf", "1a", 0.7249, 0.7592, 0.5415], ["Hf", "1a", 0.7411, 0.0271, 0.2806], ["Hf", "1a", 0.7587, 0.5492, 0.7838], ["Hf", "1a", 0.8023, 0.3247, 0.0518], ["Hf", "1a", 0.9779, 0.7901, 0.2601], ["O", "1a", 0.2495, 0.574, 0.0541], ["O", "1a", 0.2942, 0.0889, 0.0642], ["O", "1a", 0.4768, 0.4861, 0.2705], ["O", "1a", 0.5314, 0.0781, 0.835], ["O", "1a", 0.7075, 0.519, 0.0121], ["O", "1a", 0.7924, 0.2987, 0.7786], ["O", "1a", 0.9785, 0.274, 0.5646], ["O", "1a", 0.9993, 0.0576, 0.2611], ["N", "1a", 0.0199, 0.2672, 0.063], ["N", "1a", 0.0278, 0.5835, 0.2998], ["N", "1a", 0.0315, 0.7666, 0.0316], ["N", "1a", 0.2119, 0.771, 0.7583], ["N", "1a", 0.2237, 0.9921, 0.5167], ["N", "1a", 0.2646, 0.5023, 0.5278], ["N", "1a", 0.3023, 0.3138, 0.8255], ["N", "1a", 0.4875, 0.3141, 0.5552], ["N", "1a", 0.4949, 0.8102, 0.516], ["N", "1a", 0.5171, 0.0283, 0.322], ["N", "1a", 0.5284, 0.7952, 0.0162], ["N", "1a", 0.7245, 0.7801, 0.8078], ["N", "1a", 0.7455, 0.2608, 0.241], ["N", "1a", 0.769, 0.8071, 0.3315], ["N", "1a", 0.7986, 0.5495, 0.5601], ["N", "1a", 0.9865, 0.0056, 0.7465]], "relaxed_in": "r²SCAN", "starting_structure": "a calculated one from the Materials Project"}, "ground_state": {"method": "r²SCAN", "program": "dft", "energy_above_hull_meV_per_atom": 0, "band_gap_eV": 2.38, "band_gap_with_spin_orbit_eV": 2.36, "magnetic_order": "none"}, "notes_on_the_results": {"notes": ["With 2% less and more volume (steps of 0.02 in ln V), and the shape and atoms relaxed, the pressure changes by +4.72 and −4.33 GPa, which is a bulk modulus of 226 GPa. Each 1% of volume changes a by 0.32%, b by 0.34% and c by 0.33%, and the angles too.", "The r²SCAN gap changes by −25 meV when squeezed and by +24 meV when stretched, so dE/d ln V is 1.24 eV and dE/dP is −5.5 meV per GPa.", "The least direct gap changes by −16 meV when squeezed and by +13 meV when stretched, so its dE/d ln V is 0.71 eV and its dE/dP is −3.1 meV per GPa.", "A slope of under 1 eV in the volume is within the method's error, so even its sign is unsure."]}, "run_times": {"this_property": ["r²SCAN relaxation in a fixed cell, 9 runs (40 atoms, 96 k-points): from 89 s (3 steps) to 6.0 min (5 steps) on 16 vCPUs, summing to 34 min.", "r²SCAN single point with band energies, 3 runs (40 atoms, 3×3×3 k-mesh, bands at 54 k-points): 30 to 59 s each on 16 vCPUs, summing to 2.2 min.", "Together these used 9.7 vCPU-hours."]}}